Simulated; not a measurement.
{"film": "amorphous In–Ga–Zn oxide (In:Ga:Zn = 2:1:1)", "defect": "an oxygen vacancy", "method": "Plane-wave PAW DFT in VASP 6.6.1, with the potentials In_d, Ga_d_GW, Zn, O and H, at 450 eV, in a periodic amorphous cell of about 72 metal atoms, made self-consistent at the one k-point (¼, ¼, ¼). Each run begins with a rough one in PBEsol, which in a charged cell gives a BRMIX warning, as it starts from neutral atoms. Every run is a single point at a structure that r²SCAN relaxed in our DFT code, in a cell that a learned potential had quenched. A defect's structure is a minimum from a search about one site. It needn't be the lowest there, nor its charge the stable one. The cell has one defect for about 100 O, and a uniform background cancels any charge. Its O are matched to the perfect film's by the least movement, which also names any vacant site, and a distance from the defect is from the nearest of that site and its H. The O K edge is the absorption of X-rays by one O's 1s electron, in the dipole approximation, as the mean of three polarisations. The cell is made self-consistent, without spin, with a whole 1s electron or half of one taken from that O and from the cell, in the meta-GGA r²SCAN or LAK. With that density held, the empty levels are found at four special k-points. A line's energy is its level, plus the cost in total energy of the whole hole in the same functional, plus one constant for each method, which puts crystalline ZnO's highest peak at 537.6 eV, the median of seven published spectra, which span 1.1 eV. Lines are Gaussians, 1 eV wide at half height, and there are no vibrations or excitations of a second electron. Everything is for 528 to 548 eV. The edge is where the cross-section first reaches 0.25 Mb, the mean energy is weighted by it, and a peak is a maximum that stands out by 3% of the highest. An initial-state shift is the depth of r²SCAN's 1s level with no hole, less the mean in the perfect cell. For that, the levels of the half of the atoms that lie furthest from the defect are aligned with the perfect cell's. The O is the hydroxyl's, or at a vacancy the one within 4 Å whose level the vacancy changes most, up or down. It's compared with the O at the same site of the perfect film. A film's spectrum would be the mean over all its O. In, Ga and Zn count as bonded to O within 2.65, 2.35 and 2.5 Å, and to H within 2.45, 2.2 and 2.25, and H to O within 1.3.", "film's_making": "The film is modelled by 8 cubic, periodic and stoichiometric cells of 171 atoms, with no surface and no hydrogen of their own. A learned potential cooled each from a melt, at 10 K/ps from 1,900 to 700 K, at no pressure. r²SCAN relaxed the cells to zero pressure, though a cube keeps a shear stress of about 1 GPa, and aged them: it put a vacancy (neutral, and +2) or a proton at each O, or a hydride beside each metal atom, relaxed, undid that and relaxed again, and kept any form that was over 0.04 eV lower with no O–O or metal–metal bond. A wider search can still find lower ones. A sputtered or ALD film isn't made so, and its structure may differ.", "known_errors": "At three sites in r²SCAN with a whole hole, a 3×3×3 mesh in place of the four k-points changed the cross-section by 1% on average, and moved the edge and peaks by at most 0.1 eV, though a faint peak can come or go. No larger cell was tried, and no second code has repeated a spectrum.", "lab_check": "Six measured peaks of crystalline β-Ga₂O₃, In₂O₃ and Mg(OH)₂ were compared with our nearest ones. On the scale that we had fixed beforehand, from the highest peaks of ZnO and MgO, r²SCAN's with a whole hole were 1.0 eV off on average, or 30% of the peaks' spacing, which misses our bar of 15%. That matched different peaks of MgO, so after seeing the spectra we set the scale here on ZnO alone. On it the miss is 0.5 eV (15%) with a whole hole in either functional, which is no fresh test. Half a hole does as well on the oxides, but gives no separate first peak in the hydroxide. The heights weren't checked, and we found no measured spectrum of a film like these or of a defect.", "series": "O K edges: oxygen vacancies in amorphous In–Ga–Zn oxide (In:Ga:Zn = 2:1:1)", "cell": {"name": "cell 5, site 146", "atoms_with_no_defect": "In36 Ga18 Zn18 O99", "side_Å": 13.19, "film's_density_g/cm³": 6.1}, "charge": "0", "metals_about_the_vacant_site_in_the_perfect_film": "InGaZn", "atoms_within_4_Å_of_the_defect_or_described_below,_by_their_numbers_in_this_cell,_xyz_in_Å": "the vacant site: 0.00 0.00 0.00; Ga 42: -0.79 -1.02 0.61; In 11: -0.70 1.53 -0.72; Zn 54: 1.96 0.18 0.46; O 161: 1.55 2.02 -0.16; O 98: 1.81 -1.86 0.58; O 147: -0.86 -2.69 -0.41; O 153: -0.41 -1.63 2.35; O 135: -2.69 -0.91 0.74; O 104: -0.79 2.74 1.01; O 75: -2.42 0.86 -1.98; O 113: 0.29 2.13 -2.58; In 32: 1.05 -3.36 -0.77; O 152: 2.67 0.38 2.43; O 119: 2.24 -0.52 -2.90; O 164: 3.71 -0.24 -0.29; In 14: 0.93 -0.63 3.59; In 29: -3.72 -0.52 -1.08", "about_this_form": ["In r²SCAN this form's highest filled level lies 0.3 to 0.7 eV under the conduction edge. "], "O": "atom 161", "is": "the most changed O within 4 Å", "neighbours_(and_how_many_O_each_metal_has)": "Ga at 1.93 Å (5 O), Zn at 1.98 Å (4 O), In at 2.25 Å (5 O), In at 2.37 Å (5 O)", "from_the_defect_Å": 2.55, "in_the_perfect_film": "Ga at 1.89 Å (5 O), Zn at 2.10 Å (5 O), In at 2.16 Å (5 O), In at 2.37 Å (6 O)", "moved_from_there_Å": 0.2, "initial-state_shift_in_r²SCAN_eV": -0.1, "of_which_the_change_from_the_perfect_film_eV": 0.36, "absorption_in_the_perfect_film": {"cross-section_in_Mb_at_every_0.5_eV_from_528_eV": {"r²SCAN, whole hole": "0.00 0.00 0.00 0.00 0.01 0.03 0.09 0.19 0.33 0.48 0.67 0.85 0.88 0.87 0.80 0.65 0.64 0.79 0.85 0.78 0.74 0.66 0.58 0.62 0.72 0.75 0.65 0.55 0.50 0.49 0.48 0.41 0.38 0.37 0.33 0.31 0.29 0.28 0.28 0.30 0.32", "r²SCAN, half a hole": "0.00 0.00 0.00 0.01 0.03 0.07 0.13 0.22 0.34 0.51 0.71 0.84 0.84 0.82 0.78 0.69 0.77 0.91 0.92 0.91 0.91 0.79 0.70 0.76 0.90 0.93 0.83 0.74 0.69 0.65 0.57 0.51 0.49 0.45 0.40 0.37 0.34 0.32 0.34 0.36 0.36", "LAK, whole hole": "0.00 0.00 0.00 0.00 0.01 0.04 0.10 0.20 0.33 0.47 0.66 0.83 0.87 0.86 0.77 0.61 0.62 0.76 0.80 0.74 0.70 0.61 0.54 0.58 0.69 0.73 0.64 0.54 0.49 0.50 0.49 0.41 0.38 0.36 0.32 0.30 0.29 0.27 0.27 0.29 0.31"}, "peaks_in_eV_(and_Mb)": {"r²SCAN, whole hole": "533.8 (0.89), 536.9 (0.85), 540.3 (0.75)", "r²SCAN, half a hole": "533.7 (0.85), 536.8 (0.93), 540.3 (0.94)", "LAK, whole hole": "534.0 (0.87), 536.8 (0.80), 540.4 (0.73)"}, "edge_eV": {"r²SCAN, whole hole": 531.71, "r²SCAN, half a hole": 531.63, "LAK, whole hole": 531.68}, "mean_energy_eV": {"r²SCAN, whole hole": 538.56, "r²SCAN, half a hole": 538.83, "LAK, whole hole": 538.56}}, "absorption_with_the_defect": {"cross-section_in_Mb_at_every_0.5_eV_from_528_eV": {"r²SCAN, whole hole": "0.00 0.00 0.00 0.00 0.01 0.05 0.12 0.24 0.40 0.57 0.80 0.97 0.90 0.77 0.65 0.63 0.71 0.83 0.85 0.73 0.68 0.61 0.52 0.52 0.55 0.55 0.52 0.49 0.47 0.45 0.47 0.50 0.49 0.43 0.37 0.36 0.37 0.34 0.31 0.30 0.31", "r²SCAN, half a hole": "0.00 0.00 0.00 0.02 0.05 0.10 0.17 0.29 0.41 0.58 0.89 1.05 0.91 0.74 0.66 0.69 0.84 1.00 0.95 0.87 0.88 0.75 0.65 0.68 0.70 0.68 0.64 0.62 0.59 0.57 0.58 0.59 0.56 0.49 0.45 0.44 0.42 0.38 0.36 0.36 0.37", "LAK, whole hole": "0.00 0.00 0.00 0.00 0.02 0.06 0.13 0.26 0.41 0.56 0.79 0.95 0.86 0.73 0.64 0.62 0.69 0.80 0.79 0.69 0.66 0.58 0.49 0.49 0.52 0.54 0.52 0.48 0.46 0.45 0.47 0.49 0.48 0.43 0.37 0.35 0.36 0.33 0.30 0.30 0.31"}, "peaks_in_eV_(and_Mb)": {"r²SCAN, whole hole": "533.6 (0.98), 536.8 (0.86), 540.2 (0.56), 543.6 (0.50)", "r²SCAN, half a hole": "533.4 (1.05), 536.6 (1.01), 540.0 (0.70)", "LAK, whole hole": "533.5 (0.95), 536.7 (0.81), 540.5 (0.54), 543.5 (0.49)"}, "edge_eV": {"r²SCAN, whole hole": 531.54, "r²SCAN, half a hole": 531.33, "LAK, whole hole": 531.48}, "mean_energy_eV": {"r²SCAN, whole hole": 538.54, "r²SCAN, half a hole": 538.68, "LAK, whole hole": 538.53}}, "change_from_the_perfect_film_eV": {"edge": {"r²SCAN, whole hole": -0.17, "r²SCAN, half a hole": -0.3, "LAK, whole hole": -0.2}, "mean energy": {"r²SCAN, whole hole": -0.02, "r²SCAN, half a hole": -0.15, "LAK, whole hole": -0.02}}, "run_times": ["r²SCAN ground state, with core levels and field gradients, in VASP, 2 runs (170 to 171 atoms): 761 to 950 s each on 16 vCPUs (AMD EPYC).", "r²SCAN single point with a core hole, and its absorption at that density, in VASP, 2 runs (170 to 171 atoms): 2,454 to 4,205 s each on 16 vCPUs (AMD EPYC).", "r²SCAN single point with half a core hole, and its absorption at that density, in VASP, 2 runs (170 to 171 atoms): 2,439 to 3,048 s each on 16 vCPUs (AMD EPYC).", "LAK single point with a core hole, and its absorption at that density, in VASP, 2 runs (170 to 171 atoms): 2,769 to 3,392 s each on 16 vCPUs (AMD EPYC).", "LAK ground state, with core levels and field gradients, in VASP, 2 runs (170 to 171 atoms): 784 to 902 s each on 16 vCPUs (Intel Xeon)."]}